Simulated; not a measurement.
{"formula": "Rb2CeNb2O7", "space_group": "Cmcm", "property": "orbital make-up of the electronic states", "method": {"name": "r²SCAN+U (U = 1 eV on Ce), with Löwdin's projections of the states", "program": "dft", "known_error": "We haven't tested it with a U on an f shell, and without a U another choice of orbitals often changes a share by 10 to 60% of itself, and typically moves a centre by 0.1 eV, or by 0.3 for an early metal's d and 0.7 for a metal's p."}, "notes": ["The DFT code projects the states on free atoms' orbitals, made orthogonal by Löwdin's method, and our own script averages over energy, so counts and shares are approximate.", "A shell's centre is the mean energy of the middle 80% of its filled states, over all its element's atoms, and its marks are the means around their 10% and 90% points. Its count includes its share of the bonds, so a formally empty shell has one too.", "What a shell has below the lowest energy that is counted, as in the 2s bands of N, O and F, is left out, so its count can be short.", "Energies are from the Fermi level, and states are counted down to −12 eV, or −17 for Rb 4p. A shell may have gaps between its marks, so its centre is a mean and needn't be a level. Weight in a distant band can pull a mark far out, and the centre too.", "The U lowers the filled states of the shell that it acts on and raises the empty ones, so these figures depend on its size.", "Densities of states are of both spins, and are converged to about 5%, except beside narrow peaks and in dips. Those at the Fermi level are averaged over about 0.1 eV, so beside a steep edge they take in its tail.", "The empty d shell of Rb isn't projected on, though those of Ca, Sr and Ba are. So the other atoms' figures take in part of that weight, and can read up to about a fifth higher than they would beside one of those three.", "The rest of the states lies in shells that aren't named, such as most elements' outer s, or in no orbital, as between the atoms. Most metals' empty p shells aren't projected on, so their neighbours' counts and shares take in part of that weight.", "The d shell of Ce is wide enough to take in part of the neighbours' states, so its weight in the filled states and at the Fermi level can be too high.", "These states are calculated without spin–orbit coupling, which would split Ce 4f and Rb 4p.", "The remaining notes are on the crystal's structure and ground state.", "r²SCAN+U can choose the wrong magnetic order, or give one to a crystal that really has none."], "caution": "The crystal's structure or ground state is in some doubt; see the notes after the results.", "structure": {"cell": {"a": 22.418, "b": 5.701, "c": 5.672}, "sites": [["Rb", "8g", 0.1921, 0.2331, 0.25], ["Ce", "4c", 0, 0.2395, 0.25], ["Nb", "8g", 0.093, 0.7485, 0.25], ["O", "4c", 0, 0.8053, 0.25], ["O", "8e", 0.088, 0, 0], ["O", "8e", 0.4281, 0, 0], ["O", "8g", 0.175, 0.7219, 0.25]], "relaxed_in": "r²SCAN+U (U = 1 eV on Ce)", "starting_structure": "a guess, made by putting other elements into another crystal's structure, and relaxing or resizing it with learned potentials"}, "values": {"filled_shells": {"Rb 4p": {"electrons_per_atom": 5.9, "centre_eV": -13.03, "lower_mark_eV": -13.3, "upper_mark_eV": -12.8}, "Ce 5d": {"electrons_per_atom": 1.1, "centre_eV": -6.26, "lower_mark_eV": -7.9, "upper_mark_eV": -4.4}, "Ce 4f": {"electrons_per_atom": 1.2, "centre_eV": -1.68, "lower_mark_eV": -4.3, "upper_mark_eV": -1.2}, "Nb 4d": {"electrons_per_atom": 2.7, "centre_eV": -6.44, "lower_mark_eV": -8.1, "upper_mark_eV": -1.5}, "O 2p": {"electrons_per_atom": 4.9, "centre_eV": -5.7, "lower_mark_eV": -7.7, "upper_mark_eV": -4.3}}, "states_at_the_fermi_level_per_eV_per_atom": 0.12, "mean_states_per_eV_per_atom_in_ranges_from_the_fermi_level": {"−1.5 to 0 eV": 0.056, "−0.3 to 0 eV": 0.099, "0 to 0.3 eV": 0.2, "0 to 1.5 eV": 0.91}, "shares_at_the_fermi_level_percent": {"Nb 4d": 59, "Ce 4f": 24, "O 2p": 13, "Ce 5d": 3, "the rest": 2}, "states_at_the_fermi_level_per_eV_per_atom_of_its_element": {"Ce 5d": 0.037, "Ce 4f": 0.34, "Nb 4d": 0.43, "O 2p": 0.026}}, "ground_state": {"method": "r²SCAN+U", "program": "dft", "energy_above_hull_meV_per_atom": 0, "magnetic_order": "antiferromagnetic", "kind_of_order_is_decided_in_this_method": false}, "notes_on_the_results": {"notes": ["Within 1.5 eV of the Fermi level the density of states, per eV and atom and averaged over about 0.1 eV, is highest (2.12) at the upper end of that range. Unaveraged, it is under 0.002, as in a gap or a very light band, from about −1.50 to −1.20 eV.", "The remaining notes are on the crystal's structure and ground state.", "The magnetic order is undecided, since the lowest states are too close to rank with confidence.", "The electrons with a U may settle in several states, and this is the lowest that a search found in this cell.", "The ground state's Fermi level lies about 1.2 eV above a gap of about 0.3 eV, with 2 electrons between them for every 24 atoms.", "The crystal comes out as a metal with its U, which suits insulators: a U favours moments, and an order of charges or orbitals that would open a gap can be missed."]}, "run_times": {"this_property": ["r²SCAN+U single point with density of states (24 atoms, 294 k-points, 12×12×12 k-mesh for the density of states, spin-polarised): 26 min on 16 vCPUs (Intel Xeon)."]}}